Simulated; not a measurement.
{"formula": "Sc6Al2O", "space_group": "Fm-3m", "property": "surface energy and work function", "of": {"face": "(1 1 0)", "terminations": ["3 Sc (out of 4 Sc), with Sc2Al2O at 1.56 Å beneath it as cut", "Sc (out of 4 Sc), with Sc2Al2O at 1.55 Å beneath it as cut"]}, "method": {"name": "r²SCAN on a slab", "program": "dft", "known_error": "In our r²SCAN tests on four faces of Fe and Ni, work functions were 0.25 to 1.0 eV too low, and Fe's mean surface energy matched measurement; other magnets' are untested."}, "notes": ["The slab was started in the crystal's magnetic order, and no other was tried at the face.", "The surface stress is rough: in our test on one face of a metal, it went from 0.8 to 1.9 N/m with the mesh and the thickness.", "The cut shares one plane's atoms unevenly between the two sides, and a face that ends in a whole plane can have very different values.", "The cut breaks 23.5 Sc–Sc (3.10 to 3.14 Å), 21.7 Sc–Al (3.12 to 3.13 Å) and 1.8 Sc–O (2.20 Å) bonds per nm², for the two new faces together.", "The slab's two sides differ, so its energy and stress are their means, and any pair of numbers is in the order of the terminations.", "The slab is bare and stoichiometric. A learned potential (PET-OMat) chose its cut and starting positions, from which r²SCAN relaxed it, with its middle held. A reconstruction may have been missed, and no other thickness was tried."], "caution": "The crystal's structure or ground state is in some doubt; see the notes after the results.", "values": {"mean_surface_energy_J_per_m2": 1.59, "work_function_eV": [2.98, 3.21], "mean_tensile_surface_stress_averaged_over_directions_N_per_m": 1.3, "outer_atoms_move_out_from_slab_middle_A": [{"Sc": -0.08}, {"Sc": -0.12}]}, "structure": {"cell": {"a": 8.831}, "sites": [["Sc", "24e", 0.2489, 0, 0], ["Al", "8c", 0.25, 0.25, 0.25], ["O", "4a", 0, 0, 0]], "relaxed_in": "r²SCAN", "starting_structure": "a calculated one from the Alexandria database", "slab": {"atoms": 72, "thickness_A": 12.5, "surface_cell": {"a": 10.8, "b": 10.85, "gamma": 70.6}}}, "ground_state": {"method": "r²SCAN", "program": "dft", "energy_above_hull_meV_per_atom": 40, "magnetic_order": "antiferromagnetic", "kind_of_order_is_decided_in_this_method": false}, "notes_on_the_results": {"notes": ["Another cut of this face gives 1.54 J/m², as the mean of its two sides.", "Another cut of this face gives 1.61 J/m².", "The remaining notes are on the crystal's structure and ground state.", "The magnetic order is undecided, since the lowest states are too close to rank with confidence. DFT often gives a metal weak moments that the real one lacks, so this one's may not be real.", "In its magnetic order, a distortion strains the crystal by up to 0.4%, which is averaged out in the structure that is given."]}, "run_times": {"this_property": ["The learned potential PET-OMat, first guess at the structure, which DFT may not use (18 atoms): 10 s on 4 vCPUs (AMD EPYC).", "The learned potential PET-OMat, screening and relaxations of candidate slabs, 4 runs: from 21 s (at most 96 atoms, 1 face) to 66 s (at most 96 atoms, 5 faces) on 16 vCPUs (AMD EPYC), summing to 3.0 min.", "r²SCAN relaxation in a fixed cell, 6 runs (spin-polarised, cell with vacuum): from 31 s (18 atoms, 36 k-points, 4 steps) to 9.5 min (72 atoms, 16 k-points, 6 steps) on 16 vCPUs, summing to 25 min.", "r²SCAN single point, 10 runs (spin-polarised): from 39 s (18 atoms, 81 k-points, cell with vacuum) to 13 min (72 atoms, 30 k-points, cell with vacuum) on 16 vCPUs (AMD EPYC), summing to 38 min.", "Together these used 18 vCPU-hours.", "These runs were for 6 cuts of its faces together."]}}